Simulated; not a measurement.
{"formula": "KAu2F7", "space_group": "C2/c", "property": "band gap", "method": {"name": "HSE06, without phonons or spin–orbit coupling, but for the values that name the coupling", "program": "dft", "known_error": "In our one test on a compound with trivalent Cu, Ag or Au, the mixed-valent AgO, HSE06's gap was a few tenths of an eV narrower than the measured one, though it often overstates other metals' gaps between d levels."}, "notes": ["If this gap lies between the filled and the empty d levels of Au, excitations within that shell can absorb light far below it.", "HSE06's band edges were sought on its k-mesh, at points where the ground state's bands lie at or near their edges, and where its own levels pointed to a narrower gap. So a place that symmetry doesn't fix is usually taken from those bands, and is only rough.", "The change that spin–orbit coupling makes to the gap is from HSE06 made self-consistent with it.", "Coordinates of k are in the reciprocal axes of the conventional cell."], "caution": "The crystal's structure or ground state is in some doubt; see the notes after the results.", "structure": {"cell": {"a": 10.484, "b": 9.325, "c": 7.337, "beta": 109.67}, "sites": [["K", "4e", 0, 0.1726, 0.25], ["Au", "8f", 0.1799, 0.4174, 0.8603], ["F", "4e", 0, 0.6795, 0.25], ["F", "8f", 0.1427, 0.0039, 0.0317], ["F", "8f", 0.0995, 0.4186, 0.4388], ["F", "8f", 0.2627, 0.2513, 0.7905]], "relaxed_in": "r²SCAN", "starting_structure": "a guess, made by putting other elements into another crystal's structure, and relaxing or resizing it with learned potentials"}, "values": {"band_gap_eV": 4.09, "gap_type": "indirect, but nearly direct", "valence_top_at": "near k = (0.76, 0, −0.39)", "conduction_bottom_at": "near k = (0.43, 0.05, −0.04)", "least_direct_gap_eV": 4.11, "least_direct_gap_at": "near k = (0.56, 0, −0.25)", "band_gap_with_spin_orbit_eV": 3.99, "least_direct_gap_with_spin_orbit_eV": 4.0}, "ground_state": {"method": "r²SCAN", "program": "dft", "energy_above_hull_meV_per_atom": 15, "band_gap_eV": 2.45, "band_gap_with_spin_orbit_eV": 2.33, "magnetic_order": "none"}, "notes_on_the_results": {"notes": ["In hindsight, the test on AgO probably shows no error of HSE06's.", "The remaining notes are on the crystal's structure and ground state.", "The crystal's relaxation moved far from the starting structure."]}, "run_times": {"this_property": ["HSE06 single point with band energies, 2 runs (20 atoms): 22 s (12 k-points, bands at 4 k-points) and 50 s (45 k-points, bands at 8 k-points) on 16 vCPUs (Intel Xeon).", "HSE06+SOC single point with band energies (20 atoms, 12 k-points, bands at 4 k-points): 2.0 min on 32 vCPUs (Intel Xeon).", "Together these used 83 vCPU-minutes."]}}